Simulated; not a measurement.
{"series": "Thermal ALD from Mo(PF3)6 and NH3", "what_changes": "the film or its face", "about": "These values are gathered from the members' own records, and the series may have further members that aren't given here. A pair of members is compared in the methods that have both. The methods disagree on it if two put it in opposite orders, each by more than any stated margin, and it's otherwise too close to tell if one is within that margin. Signs are counted likewise. A percentage is null where the mean size is within the margin. Agreement between methods doesn't show that they're right.", "quantities": [{"quantity": "the width of the film's window of self-limited growth up to 400 °C, in K (25 for each temperature in it)", "methods_and_checks": ["Our own mean-field simulations of thermal ALD on one face of the film, every 25 °C from 50 to 650 °C, with rate constants from plane-wave DFT: rev-vdW-DF2's structures and vibrations, and each functional's single points. Doses are 10 Pa of the precursor for 2 s and 100 Pa of each co-reactant for 10 s. optB88-vdW is close kin to rev-vdW-DF2, and RPBE has no dispersion, which can give a molecule a false barrier to landing. The model has only the film's own surface and buries free carbon only where a quantity says so, so it can miss the decomposition that ends a real window. It assumes that by-products never return, so that an uphill cycle can run, that a dose of Si or B limits itself, and that just one layer of a compound film can react in a cycle, and mixes freely. It also assumes that H and a co-reactant's own species don't crowd the precursor's, though in DFT's layers they do. Many windows rest on that, so a note gives rev-vdW-DF2's value with shared crowding where it differs. Each cycle has its own list of steps, whose choice can change a carbon-bearing precursor's growth hundreds of times, and decide whether there is any. A full layer can jam, since a step's products need their whole size in it, which can give a false lack of growth. Growth can be very sensitive to those sizes: making one residue 7% smaller cut one cycle's a hundredfold, and giving fragments that differ only in H their own sizes, in place of one, moved some onsets by over 200 K, in several functionals alike. Growth counts as the film's where it's near its composition, the precursor doesn't go on depositing with its residues, and no one foreign solid stays favoured, with over one atom a nm² of its foreign elements on the face, through all the doses (in unlimited growth, the precursor's) of the last cycle, or of most of the last ones where they swing. One usually is after some dose, so a real film may be impure. Growth doesn't count as self-limited where a longer dose of the precursor, or of a co-reactant with Al or Zn, was found to raise the deposit steeply, to several layers. All four functionals put every checked deposition from a halide, a carbonyl or RuO4 too far uphill, by about half of its enthalpy's mean size, so a lack of growth, or etching, may be false even where they agree. This model missed our pass mark against published processes (70% of each outcome right, and temperatures within 50 K, better than guessing their median and 75% in order). So did an earlier version, whose cases guided its changes. It ran at its own doses, on flat faces, and is fitted to no case, but wasn't built blind to any. Growth counted, self-limited or not, at any temperature that the paper tried, unless one foreign solid stayed favoured. The figures are rev-vdW-DF2's. Its new cases are too few for a pass. Of 6 processes that grew the metal, it grew it in 3, but all of those are just old cases with one more dose. In 6 that grew an oxide or a nitride, it grew no metal, but nothing else either. For 7 precursors, its temperatures of decomposition were a mean 219 K from the published ones (42% of the absolute temperature; +162 K with its sign), or 120 K (23%; +40 K) if their carbon can become graphite, against 85 K for guessing their median. Many of the published ones are only upper bounds, and one is disputed. On the old cases, which are no test of the changes, it grew the metal in 19 of the 24 that did (RPBE in 4, and rev-vdW-DF2 in 2 if every adsorbate crowds every other), and wrongly in 3 of the 11 that didn't. It was off by 78 K (16%; +58 K) in 18 lowest reported temperatures of growth, against 47 K for guessing, and by 267 K (50%; +255 K) in 8 of decomposition, or 126 K (24%; +37 K) with graphite, against 86 K. Temperatures outside 50 to 650 °C count as those ends, and without graphite 9 of the 15 precursors didn't decompose below 650 °C. Most of the processes that grew the metal burn the ligands of Ru, Rh or Ir, and none confirms the model's growth from a chloride, or of a silicide or an aluminide. The model also missed our pass mark on published processes for Co, Cu, Ni, Pt, W and four nitrides, with no silicide or aluminide among them. They were listed beforehand, but the model was then changed after runs on closely related cycles, and a few weren't calculated. In rev-vdW-DF2 it grew the metal in 13 of 15 that did (7 if every adsorbate crowds every other, and 4 in RPBE), though two of those were only a Cu precursor's own decomposition. The count stayed at 13 until more of nitrogen's steps were added, which made it 14, but that came after these results had been seen, so the gain is no test. It grew the metal in just 2 of 12 more that had been set aside as poorer tests. It grew a conducting nitride in 2 of 10 that did, and only from 450 °C. Of 28 that gave an oxide, another nitride or nothing, it wrongly grew the conductor in 11 (4 with that crowding), and nothing in 14. With O₂ or O₃ as the only co-reactant, all 12 processes of Co, Cu, Ni and W really gave oxides, but it gave the metal in 7. It was off by a mean 122 K (23% of the absolute temperature; +89 K with its sign) in 11 lowest reported temperatures of growth, most of all on the nitrides, against 79 K for guessing their median. In 11 temperatures of decomposition, many only bounds and none on Cu or Ni, it was off by 264 K (51%; +264 K), or 135 K (26%; +84 K) with graphite, against 66 K. Those figures count as 650 °C the 2 that didn't grow below that, and the 7 that didn't decompose (1 with graphite)."], "members": [{"member": "Mo(110)", "rev-vdW-DF2": 0.0, "r²SCAN+rVV10": 0.0, "optB88-vdW": 0.0, "RPBE": 0.0}, {"member": "β-Mo₂N(001)", "note": "On a nitride the model has only some of the states through which a real cycle may run, and the metal has to lose its halogens and organic ligands before it joins the film. That can decide the outcome, so a lack of growth may be false. Near or below the simulated amounts of N*, DFT's layers rebuild the face or react, so their saturation is unsure, and a real face may go on reacting.", "rev-vdW-DF2": 0.0, "r²SCAN+rVV10": 0.0, "optB88-vdW": 0.0, "RPBE": 0.0}], "agreement": {"margin": 25.0, "all methods but RPBE": {"on_each_member's_sign": {"agree": 0, "disagree": 0, "too_close_to_tell": 2}, "on_each_pair's_order": {"agree": 0, "disagree": 0, "too_close_to_tell": 1}}, "all methods": {"on_each_member's_sign": {"agree": 0, "disagree": 0, "too_close_to_tell": 2}, "on_each_pair's_order": {"agree": 0, "disagree": 0, "too_close_to_tell": 1}}, "r²SCAN+rVV10 against rev-vdW-DF2": {"on_each_member's_sign": {"agree": 0, "disagree": 0, "too_close_to_tell": 2}, "on_each_pair's_order": {"agree": 0, "disagree": 0, "too_close_to_tell": 1}, "mean_difference": 0.0, "mean_absolute_difference_as_percent_of_the_mean_size": null, "mean_absolute_difference_in_changes_between_members_as_percent_of_their_mean_size": null}, "optB88-vdW against rev-vdW-DF2": {"on_each_member's_sign": {"agree": 0, "disagree": 0, "too_close_to_tell": 2}, "on_each_pair's_order": {"agree": 0, "disagree": 0, "too_close_to_tell": 1}, "mean_difference": 0.0, "mean_absolute_difference_as_percent_of_the_mean_size": null, "mean_absolute_difference_in_changes_between_members_as_percent_of_their_mean_size": null}, "RPBE against rev-vdW-DF2": {"on_each_member's_sign": {"agree": 0, "disagree": 0, "too_close_to_tell": 2}, "on_each_pair's_order": {"agree": 0, "disagree": 0, "too_close_to_tell": 1}, "mean_difference": 0.0, "mean_absolute_difference_as_percent_of_the_mean_size": null, "mean_absolute_difference_in_changes_between_members_as_percent_of_their_mean_size": null}}}]}